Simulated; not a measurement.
{"formula": "GdAg2", "space_group": "I4/mmm", "property": "relaxed structure and ground state", "method": {"name": "PBE", "program": "VASP 6.6.1", "in_general": "The crystal is relaxed with density functional theory in VASP, a plane-wave PAW code, using PBE, a GGA functional, with spin. DFT starts from a learned potential's guess (PET-MAD or PET-OMat) where that lies near the starting structure, and from the starting structure too where the guess goes far. A few collinear magnetic orders are tried wherever a moment survives, and the relaxation keeps the starting symmetry unless such an order lowers it. All this is at 0 K, for perfectly ordered crystals, without zero-point energy, spin–orbit coupling, a Hubbard U or long-range dispersion forces. VASP gives the energies, forces and stresses, and our own optimiser moves the atoms and the cell, with the stress corrected for the finite cutoff."}, "structure": {"cell": {"a": 3.781, "c": 9.396}, "sites": [["Gd", "2a", 0, 0, 0], ["Ag", "4e", 0, 0, 0.3284]], "relaxed_in": "PBE", "starting_structure": "a measured one from the Crystallography Open Database", "before_relaxation": {"space_group": "I4/mmm", "cell": {"a": 3.743, "c": 9.352}, "sites": [["Gd", "2a", 0, 0, 0], ["Ag", "4e", 0, 0, 0.327]]}}, "values": {"volume_Å3_per_atom": 22.38, "density_g_per_cm3": 9.22, "formation_energy_eV_per_atom": -0.295, "band_gap_eV": 0.0, "magnetic_order": "antiferromagnetic", "net_spin_moment_μB_per_formula_unit": 0.0, "largest_atomic_spin_moment_μB": 6.99}, "measured": ["Measured at an unlisted temperature: a = 3.743 Å and c = 9.352 Å (Gignoux et al., Journal of Magnetism and Magnetic Materials, 1991; COD 1509804). The relaxed volume is 2.5% larger. In the measured cell, the relaxed fractional coordinates put every atom within 0.02 Å of its measured place."], "notes_on_the_results": {"notes": ["Relaxed GdAg₂: space group I4/mmm, 3 atoms in the primitive cell, 22.38 Å³ per atom, 9.22 g/cm³", "Neighbours: Gd has 10 Ag (2 at 3.09 and 8 at 3.12 Å) and 4 Gd at 3.78 Å. Ag has 5 Ag (4 at 3.05 and 1 at 3.22 Å) and 5 Gd (1 at 3.09 and 4 at 3.12 Å).", "Formation energy: −0.295 eV per atom, from hcp Gd (space group P6_3/mmc, antiferromagnetic in PBE, unlike the real metal) and fcc Ag (space group Fm-3m).", "Magnetism: antiferromagnetic, with no net moment. Spins are opposed in all of the Gd–Gd pairs at 3.78 Å and in none at 5.35 Å. The spins form alternating (110) layers, 2.7 Å apart. The moments within atomic spheres, whose radii are about 0.4 of each atom's shortest bond and so grow with it, are Gd ±6.99 μB.", "This is the lowest state found from four collinear starts. On the structure relaxed from parallel spins, rougher runs with fewer k-points give the states these energies in meV per Gd, by the share of Gd–Gd pairs that are opposed: this order (all at 3.78 Å and half at 5.41 Å), −7.3; half at 3.78 Å and half at 5.41 Å, −5.4; parallel, 0; none at 3.78 Å and all at 5.41 Å, +0.6. With the full k-points, and relaxed only where that promised a gain, this state lies 8.7 meV per Gd below parallel spins. This order promised next to none, so its structure is the one to which the parallel start relaxed.", "Band gap (PBE): none, so it is a metal. The density of states at the Fermi level, averaged over about 0.1 eV, is 0.55 per eV per atom."]}, "run_times": {"this_calculation": ["VASP, PBE single point, 8 runs (spin-polarised): from 19 s (3 atoms, 75 k-points, light settings) to 9.8 min (6 atoms, 800 k-points) on 16 vCPUs, summing to 17 min.", "The learned potential PET-OMat, finite-difference Hessian to precondition DFT's relaxation, 2 runs (3 atoms): 7 to 9 s each on 4 vCPUs (Intel Xeon).", "VASP, PBE relaxation, 2 runs (3 atoms, spin-polarised): 53 s (288 k-points, 2 steps) and 4.3 min (1,600 k-points, 3 steps) on 16 vCPUs (AMD EPYC).", "VASP, PBE single point with band energies (6 atoms, 800 k-points, bands at 166 k-points, spin-polarised): 15 min on 16 vCPUs (AMD EPYC).", "Together these used 9.9 vCPU-hours."]}}